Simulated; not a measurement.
{"formula": "Rb2NiBr2Cl2", "space_group": "Cmmm", "property": "effective masses", "method": {"name": "r²SCAN+U+rVV10 without spin–orbit coupling or phonons, as the bare bands' conductivity masses, averaged over each edge's carriers at 300 K", "program": "The DFT code and BoltzTraP2 26.3.1"}, "notes": ["A carrier's mass is the harmonic mean over directions.", "The distance to the next band is the least at one k-point, among the states within 0.1 eV of the edge.", "The moments are held in their order, which a real crystal may have lost at 300 K. Another order, even of nearly the same energy, can halve or double a heavy mass.", "Values are capped at 50 mₑ. A heavier mass is only rough, and the interpolation's noise can make it far too light.", "These masses can depend strongly on the U, and with the same U two codes differed by a quarter in one of our tests. Real carriers in such a crystal may hop as small polarons, which are left out.", "The remaining notes are on the crystal's structure and ground state.", "In our tests on five chlorides and bromides, the gap in r²SCAN with a U was up to 1.5 eV too narrow.", "r²SCAN+U+rVV10 can choose the wrong magnetic order, or give one to a crystal that really has none."], "caution": "Some of these results are doubtful; see the notes after them.", "values": {"electron_mass_mₑ": "over 50", "electron_masses_by_direction_mₑ": {"along a": "over 50", "along c": "over 50", "along b": "over 50"}, "electron_density_of_states_mass_mₑ": 27, "effective_density_of_conduction_states_at_300_K_per_cm3": 3.5e+21, "distance_to_the_next_conduction_band_of_its_spin_eV": 0.53, "hole_mass_mₑ": 3.4, "hole_masses_by_direction_mₑ": {"along a": 1.7, "along b": 3.4, "along c": "over 50"}, "hole_density_of_states_mass_mₑ": 7.0, "effective_density_of_valence_states_at_300_K_per_cm3": 4.6e+20, "distance_to_the_next_valence_band_of_its_spin_eV": 0.28}, "structure": {"cell": {"a": 9.976, "b": 11.123, "c": 4.267}, "sites": [["Rb", "4e", 0.25, 0.25, 0], ["Ni", "2c", 0.5, 0, 0.5], ["Br", "4h", 0.2541, 0, 0.5], ["Cl", "4j", 0, 0.2919, 0.5]], "relaxed_in": "r²SCAN+U+rVV10 (U = 2.4 eV on Ni)", "starting_structure": "a calculated one, made by putting other elements into a structure from the Materials Project or the Crystallography Open Database and relaxing it with the learned potential PET-OMat"}, "ground_state": {"method": "r²SCAN+U+rVV10", "program": "dft", "energy_above_hull_meV_per_atom": 147, "magnetic_order": "antiferromagnetic"}, "notes_on_the_results": {"notes": ["Electrons: 320 mₑ along a, 1000 along c and 1200 along b, with a harmonic mean of 600. Their density-of-states mass, with all bands and valleys, is 26.8 mₑ. At the edge's own wavevector, the next band of its spin lies 0.61 eV higher. Among the states within 0.1 eV of the edge, that vertical distance falls to about 0.53 eV.", "Holes: 1.70 mₑ along a, 3.44 along b and 3800 along c, with a harmonic mean of 3.41. Their density-of-states mass, with all bands and valleys, is 6.96 mₑ. At the edge's own wavevector, the next band of its spin lies 0.55 eV lower. Among the states within 0.1 eV of the edge, that vertical distance falls to about 0.28 eV.", "HSE06 puts a band edge in another valley, so the masses may differ from these.", "The magnetic cell is twice as large as the crystal's primitive cell. That folds the bands, so the next band can be the same one, brought from another wavevector."], "on_the_method": {"known_error": "We have no test on magnets or on bands as narrow as its electrons' and holes', whose masses depend strongly on the functional and the U, and whose real carriers often hop as small polarons."}}, "run_times": {"this_property": ["r²SCAN+U+rVV10 single point with band energies, 6 runs (14 atoms, 96 k-points, spin-polarised): from 19 s (bands at 2 k-points) to 94 s (bands at 320 k-points) on 16 vCPUs, summing to 5.0 min.", "BoltzTraP2, band interpolation and Boltzmann transport (14 atoms, 6 bands, 204 irreducible k-points): 4 s on 4 vCPUs (AMD EPYC).", "Together these used 81 vCPU-minutes."]}}